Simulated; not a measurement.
{"fragment": "SiI4", "formula": "SiI4", "face": "Mo(110)", "about": "Part of a network of reactions for the thermal atomic layer deposition of Mo on itself. The slab was cut from the crystal at rev-vdW-DF2's lattice (a = 3.149 Å), and is 6.7 Å thick, with its lowest 50% of atoms held. In rev-vdW-DF2's tests of this slab with Cl, CO and an adatom, a finer k-mesh than the energies' moved an energy of adsorption by up to 0.03 eV (1.5%), a wider cell (where the site was the same) by 0.02 eV (0.8%), and more held layers by 0.02 eV (0.9%), where the percentages are of those energies' mean size. ", "method": "Plane-wave PAW DFT. rev-vdW-DF2 made the structures and vibrations, from starts that learned potentials proposed, and r²SCAN+rVV10, optB88-vdW and RPBE are single points on those structures. optB88-vdW is close kin to rev-vdW-DF2, so their agreement shows little, and RPBE has no dispersion, so it binds large fragments too weakly. A star marks what is adsorbed. Each fragment is alone in its cell on a clean face, where a film that grows is crowded and rough. Energies are electronic, with no zero-point energy unless they say so. The slab is Mo64, with its lowest 32 atoms held, in a cell of 1.12 nm² by 25 Å, with a dipole correction. Its k-mesh is 2×2 shifted for structures and 3×3 for energies, which are extrapolated from a Gaussian smearing of 0.2 eV. Each energy had a search for lower electronic states. rev-vdW-DF2's also tested for a magnet, and the other methods have spin only where it found one. Free molecules and solids were relaxed in rev-vdW-DF2 too, in cells and meshes of their own, and each method has one cutoff for them and the slab. Atoms count as bonded within 1.22 times the sum of their covalent radii plus 0.1 Å, and hollows of different stacking aren't told apart. Wavenumbers are with the slab held still, so by the reduced mass the stretch of a bond to one of its atoms is too low, by up to about half where that atom is much the lighter.", "search": "The learned potential PET-MAD relaxed 112 starts, which were made by bringing the free molecule down onto the face, so a form that lies behind a barrier isn't among them. Another learned potential relaxed 144 more starts. DFT relaxed 2 of the proposed structures.", "known_errors": ["Against 9 binding energies of H, O and small molecules on Ru, Rh and Ir, derived from measurements, the mean absolute error was 0.33 eV (29% of the mean size) in rev-vdW-DF2, 0.49 (43%) in r²SCAN+rVV10, 0.33 (29%) in optB88-vdW and 0.29 (25%) in RPBE. In rev-vdW-DF2, all of them were too strong. RPBE's error is mostly that of NH₃ and two alkanes, which it binds too weakly or not at all. In rev-vdW-DF2, 7 differences between them of over 0.2 eV (0.61 on average) were 25% off, and 100% had the right sign. So rev-vdW-DF2 missed our pass mark (0.2 eV and 25%, with differences under 50% off and 85% right in sign). Trends between faces are barely tested. No measured case had a halogen, a precursor or a large ligand, or was on Mo or a compound.", "A random 75 early fragments were searched again, about three times as hard and from another seed. In rev-vdW-DF2 that found a state over 0.1 eV lower (3% of a mean formation energy) in 6 of them, by at most 0.8 eV. The larger ones among them had had about 50 to 65 starts on PET-MAD, where later ones have 112."], "first_starts_that_became_something_else_on_PET-MAD": {"SiI* + 3 I*": 95, "4 I* + Si*": 16, "SiI2* + 2 I*": 1}, "outcome": "No minimum was found in which it stays whole. In rev-vdW-DF2 the lowest of its starts relaxed to SiI* + 3 I*.", "run_times": ["a search for a fragment's poses with the learned potential PET-MAD (69 atoms): 379 s on 16 vCPUs (Intel Xeon).", "relaxations with a learned potential, and not DFT (69 atoms): 14 s on one shared H100.", "rev-vdW-DF2 relaxation of a slab, 3 runs (64 to 69 atoms): 29 to 241 s each on 16 vCPUs (AMD EPYC, Intel Xeon).", "rev-vdW-DF2 single point on a slab, with a search for lower electronic states, 2 runs (64 atoms): 20 to 281 s each on 16 vCPUs (AMD EPYC).", "r²SCAN+rVV10 single point on a slab, with a search for lower electronic states (64 atoms): 166 s on 16 vCPUs (AMD EPYC).", "optB88-vdW single point on a slab, with a search for lower electronic states (64 atoms): 41 s on 16 vCPUs (AMD EPYC).", "RPBE single point on a slab, with a search for lower electronic states (64 atoms): 45 s on 16 vCPUs (AMD EPYC)."]}